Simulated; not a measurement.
{"formula": "CaAg4Au8", "space_group": "I4/mmm", "property": "optical response and colour of a metal", "method": {"name": "r²SCAN", "program": "dft", "known_error": "In our tests on 21 metals, its reflectance near 633 nm missed the measured one by 4 percentage points in the median, but by 19 to 28 in copper, TiN and AuAl₂, and in an earlier test by 38 in VN."}, "notes": ["The spectrum is that of independent particles, without local fields or spin–orbit coupling. The free electrons' damping isn't calculated, but taken as 0.1 eV. The transitions between bands are smeared by 0.1 eV, and their lifetimes, which would smooth peaks and dips, are left out.", "A reflectance is a flat surface's at normal incidence, and the colour is that of its mirror reflection in daylight. They and ε are means over polarisations. The film is free-standing and has that mean ε, and the sunlight is AM1.5G. The sphere is far smaller than the wavelength, and a value for a range is a mean over photon energy.", "r²SCAN puts the filled d bands of Ag and Au too high, so any transitions from them begin too low, in a true metal by some tenths of an eV.", "The lowest plasmon is taken as the first energy at which ε₁ rises through zero with an ε₂ under 2, or under 5 if that zero is sharp."], "structure": {"cell": {"a": 9.396, "c": 5.6}, "sites": [["Ca", "2a", 0, 0, 0], ["Ag", "8f", 0.25, 0.25, 0.25], ["Au", "8i", 0.3453, 0, 0], ["Au", "8j", 0.2842, 0.5, 0]], "relaxed_in": "r²SCAN", "starting_structure": "a calculated one from the Alexandria database"}, "values": {"unscreened_plasma_energy_of_free_electrons_eV": 5.51, "least_unscreened_plasma_energy_over_polarisations_eV": 5.46, "polarisation_of_plasmon_and_onset": "none, as they are those of the mean ε", "lowest_plasmon_eV": null, "interband_onset_eV": null, "reflectance_percent": {"450 nm": 47, "550 nm": 72, "633 nm": 79, "650 nm": 80}, "permittivity_at_633_nm": {"ε1": -15, "ε2": 8.2}, "interband_ε2": {"0.5 eV": 94, "0.75 eV": 85, "1 eV": 41, "1.25 eV": 24, "1.5 eV": 16, "2 eV": 7.3, "3 eV": 6.6, "5 eV": 4.8}, "plasmonic_quality_−ε1/ε2_at_633_nm": 1.8, "colour_CIELAB": {"L*": 88, "a*": -1, "b*": 21, "C*": 21}, "sunlight_absorbed_by_an_opaque_piece_percent": 25, "daylight_through_a_10_nm_film_percent": 45, "width_of_hyperbolic_range_eV": 0.0, "absorption_of_a_small_sphere_in_water_um2_per_um3": {"400 to 700 nm": 32, "700 to 1350 nm": 2.6}, "mean_interband_ε2_from_800_to_2500_nm": 50}, "ground_state": {"method": "r²SCAN", "program": "dft", "energy_above_hull_meV_per_atom": 71, "magnetic_order": "none"}, "notes_on_the_results": {"notes": ["The mean ε₁ first rises through zero at 6.73 eV, but with an ε₂ of 2.3 that is too damped to count as a plasmon. With such a loss a zero counts only if its width is under a fifth of its energy, and this one's width is 3.60 eV. The mean ε has no plasmon up to 22 eV.", "Up to 8 eV, the mean ε₂ of the transitions between bands has a local peak of 7.0 at 3.6 eV. It is already over 1 at 0.3 eV, the lowest energy that is looked at, so no onset is given.", "At 633 nm, by axis, ε is −16 + 6.4i across c and −12 + 12i along c. Depending on the polarisation, it reflects 84% across c and 70% along c, a contrast of 14 points.", "The absorption of a small sphere of it in water has no strong, clear peak between 0.5 and 5 eV, but rises to 98 μm² per μm³ by 5 eV. The sphere's plasmon needs ε₁ near −3.5 and a small ε₂."]}, "run_times": {"this_property": ["r²SCAN single point with independent-particle optics (13 atoms, 256 k-points, 128-point k-mesh for the optics, 197 bands, k·p interpolation between the k-points): 3.8 min on 4 vCPUs (Intel Xeon)."]}}